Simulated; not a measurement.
{"formula": "VS4", "space_group": "C2/c", "property": "surface energy and band edges", "of": {"face": "(1 1 -1)", "termination": "2 S, with S at 0.10 Å beneath it as cut"}, "method": {"name": "r²SCAN+rVV10 on a slab, with HSE06 for the band edges that are marked so", "program": "dft", "known_error": "Magnets with a gap are untested, and on ten faces of other crystals ionisation energies were on average 0.8 eV too low in r²SCAN and 0.4 eV off in HSE06, and up to 1.7 and 1.1 too low."}, "notes": ["The slab was started in the crystal's magnetic order, and no other was tried at the face.", "Layers, chains or molecules can stay where the learned potential left them, with forces under the limit, so the outer atoms' moves are unsure.", "The moments are sizes, for each element's outermost atoms, however deep those lie. Each is within a sphere whose radius is about 0.4 of its atom's shortest bond, so a change in that bond at the face changes the value by that alone.", "The cut breaks no bond between nearest neighbours.", "The slab's atoms weren't shaken in DFT, so any distortion that orders the orbitals at the face may have been missed. In our tests with a U on six faces whose ions have a choice of orbitals, shaking lowered two surface energies, by 12 and 23%.", "The slab is bare and stoichiometric. A learned potential (PET-OMat) chose its cut and starting positions, from which r²SCAN+rVV10 relaxed it, with its middle held. A reconstruction may have been missed.", "The remaining notes are on the crystal's structure and ground state.", "Without a U, the gap in r²SCAN+rVV10 of a compound with moments on an open d shell can be several times too narrow.", "r²SCAN+rVV10 can choose the wrong magnetic order, or give one to a crystal that really has none."], "values": {"surface_energy_J_per_m2": 0.16, "ionisation_energy_eV": 5.24, "electron_affinity_eV": 3.87, "ionisation_energy_hse06_eV": 5.98, "electron_affinity_hse06_eV": 3.51, "gap_at_face_eV": 1.37, "tensile_surface_stress_averaged_over_directions_N_per_m": 0.0, "outer_atoms_move_out_from_slab_middle_A": {"S": 0.01}, "moment_within_spheres_of_topmost_atoms_μB": {"V": 0.96}, "their_moment_within_spheres_in_the_crystal_μB": {"V": 0.96}}, "structure": {"cell": {"a": 12.808, "b": 10.344, "c": 6.792, "beta": 110.87}, "sites": [["V", "8f", 0.1259, 0.2486, 0.3759], ["S", "8f", 0.0168, 0.3464, 0.0278], ["S", "8f", 0.0317, 0.1509, 0.0422], ["S", "8f", 0.2225, 0.2021, 0.7443], ["S", "8f", 0.247, 0.0687, 0.5467]], "relaxed_in": "r²SCAN+rVV10", "starting_structure": "a measured one from the Crystallography Open Database", "slab": {"atoms": 120, "thickness_A": 16.8, "surface_cell": {"a": 12.17, "b": 12.37, "gamma": 84.2}}}, "ground_state": {"method": "r²SCAN+rVV10", "program": "dft", "energy_above_hull_meV_per_atom": 0, "magnetic_order": "antiferromagnetic"}, "run_times": {"this_property": ["The learned potential PET-OMat, first guess at the structure, which DFT may not use (40 atoms): 11 s on 4 vCPUs (Intel Xeon).", "The learned potential PET-OMat, screening and relaxations of candidate slabs, 4 runs: from 55 s (at most 96 atoms, 1 face) to 9.2 min (at most 200 atoms, 8 faces) on 16 vCPUs, summing to 16 min.", "r²SCAN+rVV10 relaxation in a fixed cell, 6 runs (spin-polarised, cell with vacuum): from 2.6 min (40 atoms, 6 k-points, 4 steps) to 19 min (120 atoms, 4 k-points, 4 steps) on 16 vCPUs (AMD EPYC), summing to 56 min.", "r²SCAN+rVV10 single point, 12 runs (spin-polarised): from 59 s (40 atoms, 18 k-points) to 12 min (120 atoms, 4 k-points, cell with vacuum) on 16 vCPUs, summing to 43 min.", "r²SCAN+rVV10 single point with band energies, 4 runs (spin-polarised): from 26 s (40 atoms, 12 k-points, bands at 1 k-point) to 37 min (120 atoms, 4 k-points, bands at 12 k-points, cell with vacuum) on 16 vCPUs, summing to 79 min.", "HSE06 single point with band energies (40 atoms, 12 k-points, bands at 3 k-points, spin-polarised): 13 min on 32 vCPUs (AMD EPYC).", "HSE06 single point, 2 runs (spin-polarised, cell with vacuum): 7.7 min (80 atoms, 1 k-point) and 18 min (40 atoms, 2 k-points) on 16 vCPUs (AMD EPYC).", "HSE06 single point (80 atoms, 2 k-points, spin-polarised, cell with vacuum): 58 min on 32 vCPUs (Intel Xeon).", "Together these used 96 vCPU-hours.", "These runs were for 3 cuts of its faces together."]}}